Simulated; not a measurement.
{"formula": "CsMgAsCl6", "space_group": "P312", "property": "orbital make-up of the electronic states", "method": {"name": "r²SCAN+rVV10, with Löwdin's projections of the states", "program": "our DFT code", "known_error": "In our tests on 61 crystals, our DFT code and VASP agreed within 0.05 eV on a centre and 1 point on a share nine times in ten, but another choice of orbitals often changes a share by 10 to 60% of itself, and typically moves a centre by 0.1 eV, or by 0.3 for an early metal's d and 0.7 for a metal's p."}, "notes": ["Our DFT code projects the states on free atoms' orbitals, made orthogonal by Löwdin's method, and our own script averages over energy, so counts and shares are approximate.", "A shell's centre is the mean energy of the middle 80% of its filled states, over all its element's atoms, and its marks are the means around their 10% and 90% points. Its count includes its share of the bonds, so a formally empty shell has one too.", "Energies are from the valence-band top, and states are counted down to −17 eV. A shell may have gaps between its marks, so its centre is a mean and needn't be a level. Weight in a distant band can pull a mark far out, and the centre too.", "The shares of the highest filled and the lowest empty state are means over any states that are degenerate with them. Those within 0.3 eV can differ, since a flatter band nearby can outweigh that state.", "The rest of the states lies in shells that aren't named, such as most elements' outer s, or in no orbital, as between the atoms. Most metals' empty p shells aren't projected on, so their neighbours' counts and shares take in part of that weight.", "The empty d shell of Cs isn't projected on, so the other atoms' shares take in part of that weight.", "These states are calculated without spin–orbit coupling, which would split Cs 5p.", "The remaining notes are on the crystal's structure and ground state.", "The gap of a halide in r²SCAN+rVV10 is typically 25 to 35% too narrow, by our tests."], "values": {"filled_shells": {"Cs 5p": {"electrons_per_atom": 6.0, "centre_eV": -6.6, "lower_mark_eV": -6.6, "upper_mark_eV": -6.3}, "As 4s": {"electrons_per_atom": 2.0, "centre_eV": -8.83, "lower_mark_eV": -14.9, "upper_mark_eV": 0.0}, "As 4p": {"electrons_per_atom": 2.2, "centre_eV": null, "lower_mark_eV": null, "upper_mark_eV": -3.5}, "Cl 3p": {"electrons_per_atom": 5.5, "centre_eV": -1.98, "lower_mark_eV": -4.0, "upper_mark_eV": -0.9}}, "shares_within_0.3_eV_of_the_valence_band_top_percent": {"Cl 3p": 79, "As 4s": 19, "the rest": 2}, "shares_within_0.3_eV_of_the_conduction_band_bottom_percent": {"As 4p": 58, "Cl 3p": 30, "the rest": 13}, "shares_of_the_highest_filled_state_percent": {"Cl 3p": 80, "As 4s": 19, "the rest": 1}, "shares_of_the_lowest_empty_state_percent": {"As 4p": 58, "Cl 3p": 28, "the rest": 14}}, "structure": {"cell": {"a": 6.45, "c": 7.801}, "sites": [["Cs", "1a", 0, 0, 0], ["Mg", "1d", "1/3", "2/3", 0.5], ["As", "1f", "2/3", "1/3", 0.5], ["Cl", "6l", 0.3668, -0.0007, 0.6834]], "relaxed_in": "r²SCAN+rVV10", "starting_structure": "a calculated one from the Alexandria database"}, "ground_state": {"method": "r²SCAN+rVV10", "program": "our DFT code", "energy_above_hull_meV_per_atom": 75, "magnetic_order": "none"}, "notes_on_the_results": {"notes": ["Part of As 4p lies far down, among the s bands, which pull its lower mark down to −14.4 eV, and can pull its centre too, which comes out at −5.19 eV, so neither is given as a value.", "The highest energy at which Cs 5p holds most of the states is −6.54 eV, and the next band begins 2.25 eV above that."]}, "run_times": {"this_property": ["Our DFT code, r²SCAN+rVV10 single point with density of states (9 atoms, 100 k-points, 700-point k-mesh for the density of states): 20 s on 16 vCPUs (Intel Xeon)."]}}